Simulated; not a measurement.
{"formula": "NaCuTiSe3", "space_group": "P2_1/m", "property": "Bader charges", "method": {"name": "r²SCAN, with Bader's analysis of the density", "program": "our DFT code", "known_error": "In our tests on over 100 crystals, our DFT code's and VASP's mean charges of an element differed by 0.01 e in the median, and by about 0.3 e at most, in perchlorates, where our DFT code's match a calculation with all the electrons."}, "notes": ["Sites are numbered by element in the order of the structure's list, and are given only where an element's atoms differ by 0.05 e or more.", "A Bader charge is not an oxidation state: in a salt it's usually smaller, and in an alloy it also counts how the atoms share the space.", "Our own script averages the atoms' charges, and gives any maximum of the density on a bond between two like atoms of a non-metal or metalloid to those atoms.", "The remaining notes are on the crystal's structure and ground state.", "r²SCAN puts Cu's and Ag's filled d levels too high, so such a compound's gap is typically 0.6 to 1.1 eV too narrow, and can close."], "values": {"mean_charges_e": {"Na": 0.87, "Cu": 0.32, "Ti": 1.73, "Se": -0.97}, "charges_of_unlike_sites_e": {"Se1": -0.96, "Se2": -1.06, "Se3": -0.89}, "mean_basin_volumes_Å3": {"Na": 9.9, "Cu": 13.0, "Ti": 9.8, "Se": 31.0}}, "structure": {"cell": {"a": 7.67, "b": 3.716, "c": 9.302, "beta": 108.53}, "sites": [["Na", "2e", 0.2451, 0.25, 0.2802], ["Cu", "2e", 0.081, 0.25, 0.5977], ["Ti", "2e", 0.6917, 0.25, 0.1712], ["Se", "2e", 0.0887, 0.25, 0.8543], ["Se", "2e", 0.559, 0.25, 0.8673], ["Se", "2e", 0.7405, 0.25, 0.4508]], "relaxed_in": "r²SCAN", "starting_structure": "a calculated one from the Alexandria database"}, "ground_state": {"method": "r²SCAN", "program": "our DFT code", "energy_above_hull_meV_per_atom": 0, "magnetic_order": "none"}, "run_times": {"this_property": ["Our DFT code, r²SCAN single point with Bader charges (12 atoms, 168 k-points): 26 s on 4 vCPUs (AMD EPYC)."]}}